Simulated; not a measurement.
{"formula": "Ca2CuZn2P3", "space_group": "P6_3/mmc", "property": "point defect", "of": {"defect": "O on P's site", "site": ["P", "4f", "1/3", "2/3", 0.0749]}, "method": {"name": "HSE06 supercell at one k-point, with the atoms held where r²SCAN left them after a search in PBEsol, and corrected for its size", "program": "VASP 6.6.1, with our DFT code for the band gap and the permittivities, our DFT code for the step to the valence-band top, and pydefect 0.10.1 for the correction", "known_error": "Twenty donors' levels were 0.13 eV from measured ones on average, but the eight deeper than 0.1 eV were 0.3 off and the worst 1.2. Any check of this hybrid's levels against measurement, here or in the notes, used r²SCAN's step from the supercell's highest filled level to the valence-band top. None was repeated with the hybrid's own step, which is used here. That step is calculated in our DFT code, and is taken to be the same in VASP."}, "notes": ["Only the nearest neighbours are listed, so longer bonds may be left out."], "caution": "Some of these results are doubtful; see the notes after them.", "structure": {"cell": {"a": 4.015, "c": 21.465}, "sites": [["Ca", "4e", 0, 0, 0.1586], ["Cu", "2c", "1/3", "2/3", 0.25], ["Zn", "4f", "1/3", "2/3", 0.5424], ["P", "2d", "1/3", "2/3", 0.75], ["P", "4f", "1/3", "2/3", 0.0749]], "relaxed_in": "r²SCAN", "starting_structure": "a measured one from the Crystallography Open Database"}, "values": {"host_band_gap_eV": 0.88, "stable_charges": [1, -1], "further_charges_may_be_stable": true, "transition_levels": [{"charges": "+1/-1", "above_valence_band_eV": 0.08, "below_conduction_band_eV": 0.81}]}, "ground_state": {"method": "r²SCAN", "program": "our DFT code", "energy_above_hull_meV_per_atom": 0, "magnetic_order": "none"}, "notes_on_the_results": {"notes": ["Charges from +1 to −1 were calculated, in a supercell of 112 atoms whose images lie 10.6 Å apart. There, at one mean-value k-point, away from Γ, VASP relaxed 14 defect structures with PBEsol, and then, with r²SCAN, the best at each charge that the defect held. A relaxation stops, often at its first step in the second functional, once it is predicted to gain under 4 meV more in the first or 8 meV in the second, and that gain is counted. One that runs out of steps may have up to 50 meV left. The size correction (after Kumagai and Oba) uses a static permittivity of 16 to 20 by axis. Of two sites it is on the one that is lowest at a charge of +1, by 0.86 eV in PBEsol. Its other charges were started only there, and on another site its levels may differ.", "VASP then ran HSE06 on three of the defect's structures and on the perfect cell, with the atoms held. Those are the states that were stable in r²SCAN or might become so, and the hybrid hasn't tested any other charge. The valence-band top is the perfect cell's highest level, moved by HSE06's own step from its k-point to the true top, and the gap of 0.9 eV is HSE06's by our DFT code. The step from the perfect cell's highest filled level to the valence-band top is 0.50 eV, by two HSE06 runs in our DFT code on r²SCAN's structures: the perfect supercell at its one k-point, and the crystal's own cell on a k-mesh. Having only one k-point shifts that level, usually downwards through the exact exchange, and counting the step from it cancels that error.", "As the Fermi level rises through the gap, the defect's charge goes from +1 to −1. (+1/−1) lies 0.08 eV above the valence-band top and 0.81 eV below the conduction-band bottom. It takes more than one electron at once, but there the charge 0 lies 0.06 eV higher by a hydrogen-like estimate, so near that a negative U isn't shown.", "Counting from the valence-band top, the study from r²SCAN's energies, in the same gap, has (+1/−1) at 0.09 eV.", "At a charge of +1, it has 1 Zn at 2.08 Å and 3 Ca at 2.32 to 2.47 Å, where P had 4 Zn at 2.42 to 2.52 Å and 3 Ca at 2.93 Å (of which 3 Zn are now 3.27 to 3.39 Å away), and lies 0.7 Å off the site. At a charge of −1, it has 3 Ca at 2.18 Å and 1 Cu at 2.21 Å, where P had 4 Zn at 2.42 to 2.52 Å and 3 Ca at 2.93 Å (of which 4 Zn are now 3.22 to 3.70 Å away), and lies 1.5 Å off the site.", "The level (+1/−1) lies so near the valence-band top that the charge +1 may not be stable.", "The remaining notes are on the crystal's structure and ground state.", "In r²SCAN, a gap as narrow as this crystal's is often half the real one, or less."]}, "run_times": {"this_property": ["Our DFT code, r²SCAN single point (16 atoms, 72 k-points): 12 s on 4 vCPUs (AMD EPYC).", "Our DFT code, HSE06 single point with band energies (16 atoms, 98 k-points, bands at 1 k-point): 2.2 min on 16 vCPUs (AMD EPYC).", "Our DFT code, r²SCAN single point with band energies (16 atoms, 98 k-points, bands at 4 k-points): 12 s on 4 vCPUs (AMD EPYC).", "Our DFT code, r²SCAN DFPT Γ-point phonons, permittivity and Born charges with their ground state (16 atoms, 162 k-points, further k-points of its own for the field's response): 1.8 min on 16 vCPUs (AMD EPYC).", "pydefect, finite-size charge corrections, 14 runs: 2 to 4 s each on 4 vCPUs, summing to 39 s.", "Our DFT code, HSE06 single point of the perfect supercell for the step to the valence-band top (112 atoms, 1 k-point): 97 s on 16 vCPUs (Intel Xeon).", "Our DFT code, HSE06 single point with band edges for the step to the valence-band top (16 atoms, 98 k-points): 67 s on 16 vCPUs (Intel Xeon).", "Its runs, timed or not, include those on the perfect crystal, and the semilocal search for the defect's structures."]}}